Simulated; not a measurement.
{"material": "amorphous SiO₂/largely crystalline HfO₂ with an oxide layer of 75% Ta and 25% Ce", "family": "dipole layers between amorphous silica and largely crystalline hafnia", "design": {"dopant": "Ce", "codopant": "Ta", "share": 75}, "added_cations_1e14_per_cm2": {"Ce": 1.81, "Ta": 5.44}, "method": "Learned potentials made this structure. NEP89 quenched the two films, and PET-MAD relaxed them, and then, with every mass set to 25 u, melted the middle of the stack at 5000 K, held it at 3200 K for 4.5 ps, cooled it to 1400 K in 9 ps and then to 100 K, and relaxed it. r²SCAN at 500 eV (PAW, Γ point, dipole correction) then relaxed it for up to 12 steps, towards 0.12 eV/Å. Atoms tagged 0 stayed where the potentials put them, and those tagged 2 moved as one body. The undoped stacks' and crystalline oxides' values were calculated beforehand in the DFT code, with the same PAW files. A threshold shift is the vacuum step of a blank, which is the same stack with a layer of HfO₂, less this stack's.", "check_against_measurements": "This method missed its check: for six elements, differences between mean shifts were 0.32 V off, where 0.25 was allowed and predicting no change gives 0.44. That supports a large change's direction, and not its size. The other quantities are unchecked. No measured shift was compared for Ce.", "limits": "There is no silicon channel, gate metal or fixed charge, and the layer was put at the interface by hand. The potentials have no explicit long-range electrostatics. PET-MAD's energies favour large dipoles more than r²SCAN's do, so it probably exaggerates differences between layers. The slab's free faces can set its gap. The melt's height is fixed by an assumed volume for each oxide, which the added thickness mostly repeats.", "note": "This is one small glass. Its step scatters from glass to glass by 0.6 to 1.2 V, depending on the layer, so only the mean of many is a prediction. A state's shares are as the DFT code divides it among the atoms, and another division would give other shares.", "zero_of_the_shifts": "The blank only adds HfO₂ to HfO₂, which should shift nothing, yet its vacuum step lies 0.26 ± 0.05 V from that of the stack with no layer, for an unknown cause. So the zero of these shifts is unsure by about that much, and those from the blank were mostly more negative than the measured ones.", "threshold_shift_of_all_cells_V": {"mean": -0.377, "standard_error": 0.063, "cells": 125, "mean_from_the_stack_with_no_layer": -0.113}, "r2SCAN": {"vacuum_step_hafnia_less_silica_eV": -0.659, "slab_gap_eV": 1.317, "highest_filled_state_shares": {"Si": 0.0, "O": 0.96, "Hf": 0.04, "Ta": 0.0, "Ce": 0.0}, "lowest_empty_state_shares": {"Si": 0.0, "O": 0.03, "Hf": 0.0, "Ta": 0.0, "Ce": 0.96}, "threshold_shift_V": -0.946, "largest_force_left_eV_per_angstrom": 0.113, "dopants": {"Ce": {"effective_coordination_number": 4.15, "oxygen_bond_angstrom": 2.168, "share_of_its_oxygens_on_Si": 0.2, "share_of_its_oxygens_on_Hf": 0.4}, "Ta": {"effective_coordination_number": 4.95, "oxygen_bond_angstrom": 1.937, "share_of_its_oxygens_on_Si": 0.32, "share_of_its_oxygens_on_Hf": 0.55}}, "Si_O_Si_bridges": 42, "oxygens_on_one_Si": 12, "O_O_bonds": 0}, "structure_from_the_learned_potentials": {"cell_angstrom": [10.5, 10.5, 30.0], "elements": "Si Si O O Si O O Si O Si Si Si O O O O Si Si O O O O Si O O O O O Si O Si O O O O O Si O Si O Si O O O O O O O O O Si O Si Si Si Si O Si O O O O O Si Si O O O O O O Si O Hf O Hf O O O O O O O O O Hf O Hf Hf O O O O O O Hf Hf O Hf Hf O O O O O O Hf Hf O Hf Hf Hf O O Hf O Hf O O Hf O Hf O O Hf Hf O Hf O O O O O O Hf O O O O Hf O Hf O O O O O Ta O O Ta O O O O O O O O Ce Ta O Ce Ta O O Ta O O O Ta", "tags": "011000010001101000101101010110100101011010111000000101110001111011010101222121111121211212211212111121122221112122212222222212112221112211221111111111111111111111111111111", "positions_angstrom": [[4.136, 7.156, 6.485], [8.177, 0.624, 10.341], [8.372, 2.058, 11.073], [8.192, 3.64, 8.803], [0.783, 10.255, 6.137], [3.46, 0.611, 9.169], [5.888, 6.121, 8.703], [2.093, 5.608, 11.385], [10.328, 5.417, 8.082], [1.398, 2.364, 6.63], [1.23, 7.497, 6.056], [6.955, 7.715, 12.838], [8.853, 9.883, 11.093], [1.045, 3.868, 6.206], [2.365, 3.074, 9.722], [9.166, 0.664, 9.002], [3.33, 0.616, 7.561], [4.938, 7.411, 9.1], [4.468, 7.541, 10.627], [4.761, 0.127, 7.022], [7.636, 0.561, 16.911], [7.39, 6.192, 13.269], [5.347, 4.935, 7.681], [4.046, 0.228, 11.494], [4.253, 4.158, 8.59], [5.391, 8.168, 12.996], [7.31, 9.97, 7.238], [1.214, 6.192, 10.123], [9.001, 8.266, 10.982], [4.71, 5.647, 6.366], [8.768, 3.441, 10.301], [0.608, 2.029, 8.011], [0.932, 1.259, 5.501], [1.289, 0.966, 10.52], [3.703, 7.352, 8.044], [3.523, 4.948, 10.964], [5.804, 9.42, 7.306], [4.852, 2.609, 10.765], [7.992, 4.723, 12.892], [8.168, 1.87, 6.856], [0.983, 2.299, 9.596], [9.794, 10.191, 6.733], [6.15, 1.05, 12.741], [6.537, 0.572, 10.208], [1.422, 4.405, 12.323], [0.265, 6.257, 5.612], [1.03, 7.616, 7.685], [5.348, 8.243, 6.238], [2.071, 10.156, 7.155], [5.714, 8.797, 8.81], [7.937, 3.423, 7.23], [10.379, 3.285, 10.232], [8.584, 0.428, 7.48], [2.693, 0.119, 10.489], [3.821, 3.655, 10.044], [9.642, 8.326, 13.79], [6.418, 3.913, 7.053], [10.377, 4.962, 6.519], [2.784, 7.264, 5.628], [2.368, 9.08, 10.745], [9.957, 7.87, 12.233], [8.237, 4.621, 11.273], [2.579, 9.518, 13.385], [0.256, 6.779, 8.85], [5.43, 1.158, 11.306], [7.473, 7.773, 11.278], [2.973, 2.084, 6.932], [9.595, 7.666, 9.582], [0.846, 8.879, 5.286], [9.455, 4.277, 13.518], [8.918, 4.305, 6.275], [1.502, 10.389, 14.293], [3.542, 0.331, 24.65], [10.162, 7.329, 23.187], [6.028, 2.08, 22.887], [8.446, 5.623, 20.613], [6.026, 5.579, 22.894], [2.152, 3.787, 20.855], [5.431, 4.21, 17.232], [10.231, 3.574, 17.363], [9.849, 7.082, 14.748], [2.195, 10.286, 15.776], [0.777, 9.078, 22.894], [7.357, 0.488, 20.362], [0.774, 5.58, 22.9], [0.522, 7.227, 19.281], [9.818, 2.03, 19.24], [2.249, 2.08, 24.279], [6.291, 0.559, 18.467], [8.79, 3.828, 24.655], [8.751, 2.085, 22.691], [4.883, 2.005, 19.112], [9.84, 0.333, 21.082], [3.504, 2.086, 22.695], [6.942, 9.066, 19.0], [10.162, 3.829, 23.184], [3.349, 2.0, 20.531], [2.529, 6.838, 12.396], [0.668, 3.766, 19.385], [8.423, 2.148, 20.644], [6.027, 9.078, 22.892], [4.72, 7.346, 21.025], [9.702, 5.619, 19.025], [3.502, 9.077, 22.698], [3.54, 3.829, 24.653], [8.748, 5.578, 22.698], [2.248, 5.578, 24.284], [3.317, 9.148, 20.586], [4.356, 8.647, 18.907], [8.461, 9.189, 20.558], [2.248, 9.078, 24.282], [0.61, 0.367, 19.352], [8.79, 0.332, 24.645], [8.789, 7.329, 24.657], [7.497, 9.078, 24.28], [7.364, 7.444, 20.809], [10.165, 0.33, 23.178], [6.349, 3.828, 24.705], [3.499, 5.578, 22.697], [7.499, 2.08, 24.275], [3.539, 7.328, 24.652], [4.915, 0.33, 23.18], [6.352, 0.331, 24.705], [1.099, 3.828, 24.711], [3.158, 5.567, 20.566], [7.497, 5.578, 24.282], [2.123, 7.431, 20.587], [5.888, 3.868, 19.241], [1.102, 0.33, 24.705], [1.099, 7.331, 24.714], [6.349, 7.33, 24.707], [10.442, 0.636, 17.321], [4.576, 0.26, 21.056], [2.074, 0.281, 20.803], [4.911, 3.829, 23.18], [8.751, 9.075, 22.697], [4.642, 3.896, 20.923], [9.87, 7.238, 21.052], [0.777, 2.081, 22.892], [4.912, 7.327, 23.181], [9.899, 3.885, 21.026], [4.491, 6.119, 16.909], [7.898, 4.816, 16.061], [9.961, 9.066, 19.224], [1.236, 1.503, 13.85], [7.975, 8.732, 13.731], [0.023, 9.658, 14.17], [3.264, 9.428, 17.129], [4.422, 5.745, 18.982], [6.924, 5.69, 19.216], [5.938, 7.431, 19.364], [5.957, 7.195, 17.385], [4.837, 10.429, 17.101], [1.204, 4.244, 15.141], [1.751, 5.463, 19.017], [7.323, 3.814, 20.793], [2.051, 9.486, 18.61], [9.037, 2.048, 15.257], [7.416, 2.442, 18.556], [7.234, 0.964, 14.604], [0.625, 3.395, 13.721], [6.964, 3.696, 13.588], [9.974, 5.653, 16.392], [9.169, 1.909, 17.181], [3.33, 7.717, 16.436], [5.028, 5.47, 15.069], [3.572, 8.371, 12.141], [0.454, 7.16, 17.27], [5.946, 2.252, 15.507], [1.868, 2.082, 19.044], [6.298, 4.144, 15.447]]}, "structure_after_r2SCAN": {"cell_angstrom": [10.5, 10.5, 30.0], "elements": "Si Si O O Si O O Si O Si Si Si O O O O Si Si O O O O Si O O O O O Si O Si O O O O O Si O Si O Si O O O O O O O O O Si O Si Si Si Si O Si O O O O O Si Si O O O O O O Si O Hf O Hf O O O O O O O O O Hf O Hf Hf O O O O O O Hf Hf O Hf Hf O O O O O O Hf Hf O Hf Hf Hf O O Hf O Hf O O Hf O Hf O O Hf Hf O Hf O O O O O O Hf O O O O Hf O Hf O O O O O Ta O O Ta O O O O O O O O Ce Ta O Ce Ta O O Ta O O O Ta", "tags": "011000010001101000101101010110100101011010111000000101110001111011010101222121111121211212211212111121122221112122212222222212112221112211221111111111111111111111111111111", "positions_angstrom": [[4.136, 7.156, 6.485], [8.118, 0.645, 10.297], [8.326, 2.06, 11.056], [8.192, 3.64, 8.803], [0.783, 10.255, 6.137], [3.46, 0.611, 9.169], [5.888, 6.121, 8.703], [2.038, 5.614, 11.384], [10.328, 5.417, 8.082], [1.398, 2.364, 6.63], [1.23, 7.497, 6.056], [6.857, 7.724, 12.736], [8.725, 9.87, 11.042], [1.045, 3.868, 6.206], [2.336, 3.08, 9.701], [9.166, 0.664, 9.002], [3.33, 0.616, 7.561], [4.938, 7.411, 9.1], [4.431, 7.521, 10.617], [4.761, 0.127, 7.022], [7.41, 0.517, 16.715], [7.282, 6.216, 13.181], [5.347, 4.935, 7.681], [4.007, 0.222, 11.457], [4.253, 4.158, 8.59], [5.316, 8.215, 12.95], [7.31, 9.97, 7.238], [1.183, 6.214, 10.119], [8.902, 8.256, 10.884], [4.71, 5.647, 6.366], [8.752, 3.443, 10.298], [0.608, 2.029, 8.011], [0.932, 1.259, 5.501], [1.267, 0.948, 10.497], [3.703, 7.352, 8.044], [3.467, 4.951, 10.967], [5.804, 9.42, 7.306], [4.804, 2.624, 10.75], [7.883, 4.744, 12.822], [8.168, 1.87, 6.856], [0.964, 2.292, 9.596], [9.794, 10.191, 6.733], [6.135, 0.993, 12.604], [6.485, 0.632, 10.077], [1.312, 4.434, 12.277], [0.265, 6.257, 5.612], [1.03, 7.616, 7.685], [5.348, 8.243, 6.238], [2.071, 10.156, 7.155], [5.714, 8.797, 8.81], [7.937, 3.423, 7.23], [10.357, 3.259, 10.241], [8.584, 0.428, 7.48], [2.662, 0.097, 10.459], [3.781, 3.672, 10.037], [9.529, 8.341, 13.662], [6.418, 3.913, 7.053], [10.377, 4.962, 6.519], [2.784, 7.264, 5.628], [2.354, 9.048, 10.646], [9.866, 7.865, 12.123], [8.221, 4.653, 11.22], [2.44, 9.569, 13.256], [0.256, 6.779, 8.85], [5.376, 1.156, 11.205], [7.373, 7.758, 11.173], [2.973, 2.084, 6.932], [9.545, 7.668, 9.503], [0.846, 8.879, 5.286], [9.32, 4.316, 13.512], [8.918, 4.305, 6.275], [1.342, 10.429, 14.153], [3.208, 0.331, 24.401], [9.828, 7.328, 22.937], [5.694, 2.079, 22.637], [8.143, 5.619, 20.36], [5.692, 5.578, 22.644], [1.845, 3.791, 20.622], [5.144, 4.177, 16.983], [9.99, 3.569, 17.15], [9.7, 7.086, 14.599], [1.976, 10.315, 15.644], [0.443, 9.077, 22.645], [7.05, 0.499, 20.116], [0.44, 5.58, 22.65], [0.23, 7.253, 19.079], [9.55, 2.039, 19.029], [1.915, 2.08, 24.029], [6.004, 0.574, 18.252], [8.456, 3.828, 24.406], [8.417, 2.084, 22.442], [4.613, 2.017, 18.884], [9.515, 0.332, 20.835], [3.17, 2.086, 22.445], [6.603, 9.067, 18.771], [9.828, 3.829, 22.934], [3.048, 2.002, 20.287], [2.463, 6.846, 12.392], [0.394, 3.768, 19.167], [8.122, 2.158, 20.41], [5.693, 9.078, 22.642], [4.408, 7.312, 20.767], [9.407, 5.642, 18.767], [3.168, 9.077, 22.448], [3.206, 3.828, 24.404], [8.414, 5.578, 22.449], [1.914, 5.578, 24.034], [3.003, 9.148, 20.35], [4.019, 8.574, 18.662], [8.135, 9.184, 20.318], [1.914, 9.077, 24.032], [0.314, 0.353, 19.139], [8.456, 0.331, 24.396], [8.455, 7.329, 24.407], [7.163, 9.077, 24.03], [7.045, 7.433, 20.561], [9.831, 0.329, 22.929], [6.015, 3.827, 24.455], [3.165, 5.578, 22.447], [7.165, 2.08, 24.026], [3.205, 7.328, 24.402], [4.581, 0.329, 22.931], [6.018, 0.331, 24.455], [0.765, 3.827, 24.461], [2.864, 5.577, 20.32], [7.163, 5.577, 24.032], [1.811, 7.426, 20.385], [5.577, 3.883, 19.006], [0.768, 0.33, 24.455], [0.765, 7.331, 24.465], [6.015, 7.329, 24.458], [10.171, 0.637, 17.122], [4.274, 0.242, 20.777], [1.764, 0.285, 20.583], [4.577, 3.828, 22.93], [8.417, 9.075, 22.447], [4.324, 3.907, 20.671], [9.541, 7.247, 20.806], [0.443, 2.08, 22.642], [4.578, 7.326, 22.931], [9.578, 3.9, 20.772], [4.223, 6.089, 16.629], [7.638, 4.776, 15.889], [9.639, 9.072, 18.994], [1.089, 1.527, 13.717], [7.872, 8.754, 13.608], [-0.129, 9.69, 14.02], [3.014, 9.366, 16.96], [4.138, 5.722, 18.716], [6.642, 5.68, 18.954], [5.635, 7.403, 19.113], [5.668, 7.178, 17.127], [4.572, 10.396, 16.924], [1.078, 4.265, 15.074], [1.449, 5.475, 18.784], [7.003, 3.809, 20.543], [1.746, 9.446, 18.416], [8.825, 2.032, 15.076], [7.161, 2.445, 18.296], [7.098, 0.819, 14.51], [0.492, 3.418, 13.66], [6.787, 3.72, 13.388], [9.726, 5.666, 16.239], [8.917, 1.933, 17.013], [3.068, 7.703, 16.158], [4.814, 5.437, 14.815], [3.496, 8.372, 12.106], [0.185, 7.213, 17.075], [5.778, 2.189, 15.278], [1.59, 2.079, 18.81], [6.067, 4.094, 15.231]]}, "run_times": ["melt and quench of 2 cells with the learned potential PET-MAD, 64 runs (171 atoms): 2,213 to 5,624 s each on 4 vCPUs (AMD EPYC, Intel Xeon).", "r²SCAN relaxation, 128 runs (171 atoms): 453 to 12,162 s each on 16 vCPUs (AMD EPYC, Intel Xeon).", "HSE06 single point, 4 runs (171 atoms): 829 to 1,451 s each on 16 vCPUs (Intel Xeon)."]}